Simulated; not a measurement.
{"formula": "Cu2ScTe3", "space_group": "C2/m", "property": "plasma frequency and Fermi velocity", "method": {"name": "r²SCAN+rVV10", "program": "The DFT code and BoltzTraP2 26.3.1", "known_error": "In our tests on 28 metals, its plasma frequencies missed the measured ones by 13% in the median and were mostly too high, most of all in the magnets Fe and FeSn, at 1.7 and 2.6 times the measured."}, "notes": ["BoltzTraP2 interpolated the bands from 1700 irreducible k-points. The sums over the Fermi surface are at 300 K, without spin–orbit coupling. The plasma frequency is Drude's, unscreened. All electrons are taken to have one mean free path λ, which isn't calculated. Correlations that make electrons heavier are left out."], "structure": {"cell": {"a": 20.52, "b": 3.982, "c": 7.3, "beta": 98.03}, "sites": [["Cu", "4i", 0.0461, 0, 0.1503], ["Cu", "4i", 0.2882, 0, 0.5788], ["Sc", "4i", 0.348, 0, 0.9561], ["Te", "4i", 0.0794, 0, 0.8232], ["Te", "4i", 0.251, 0, 0.2272], ["Te", "4i", 0.4147, 0, 0.6371]], "relaxed_in": "r²SCAN+rVV10", "starting_structure": "a calculated one from the Alexandria database"}, "values": {"plasma_frequency_eV": 2.5, "rms_fermi_velocity_1e5_m_per_s": 3.95, "resistivity_times_mean_free_path_1e-16_ohm_m2": 32.1, "lowest_plasma_frequency_eV": 1.74, "highest_plasma_frequency_eV": 3.43, "resistivity_times_mean_free_path_along_best_axis_1e-16_ohm_m2": 16.7, "resistivity_times_mean_free_path_along_worst_axis_1e-16_ohm_m2": 67.0}, "ground_state": {"method": "r²SCAN+rVV10", "program": "dft", "energy_above_hull_meV_per_atom": 9, "magnetic_order": "none"}, "notes_on_the_results": {"notes": ["The plasma frequency is 3.43 eV along b, 1.98 at 11° from [10−1] and 1.74 at 29° from the normal to the ab plane, with a root mean square of 2.50. On their own k-mesh, these sums have 0.38 states per eV and atom at the Fermi level.", "The resistivity times λ is 16.7 × 10⁻¹⁶ Ω m² along b, 53.4 at 6° from [10−1] and 67.0 at 24° from the normal to the ab plane, with a harmonic mean of 32.1."]}, "run_times": {"this_property": ["r²SCAN+rVV10 single point with band energies, 8 runs (12 atoms, 160 k-points): from 18 s (bands at 82 k-points) to 42 s (bands at 557 k-points) on 16 vCPUs (AMD EPYC), summing to 4.1 min.", "BoltzTraP2, band interpolation and Boltzmann transport, 4 runs (12 atoms, 6 bands): from 2 s (82 irreducible k-points) to 10 s (1,700 irreducible k-points) on 4 vCPUs, summing to 18 s.", "Together these used 67 vCPU-minutes."]}}